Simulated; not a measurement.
{"formula": "ZrO2", "space_group": "Pca2_1", "property": "point defect", "of": {"defect": "Mg on Zr's site"}, "method": {"name": "DD-RSH-CAM supercell at one k-point, with the atoms relaxed from where r²SCAN left them after a search in PBEsol, and corrected for its size, with r²SCAN's changes of energy in a larger supercell of 192 atoms", "program": "VASP 6.6.1, with our DFT code for the band gap and the permittivities, and pydefect 0.10.1 for the correction", "known_error": "This sort of defect wasn't checked systematically, but donors' levels deeper than 0.1 eV were 0.4 eV from measured ones on average, and anion vacancies' 0.2 eV; those tests had no larger supercell and no relaxation in the hybrid. This method failed a later check on impurities of many sorts, though it would have passed without the cases in Ge. It missed 6 of 24 measured levels, and we allowed at most a fifth. With each missed one put at a band edge, it was off by 19% of the gap on average, and a guess of mid-gap by 28%. That leaves out 82 more, which it hadn't settled or hadn't been run for. Of the 17 in hosts other than Ge it missed 3, and was off by 14%, against that guess's 25%."}, "notes": ["Charges from +2 to −2 were calculated, in a supercell of 96 atoms whose images lie 10.6 Å apart. There, at one mean-value k-point, away from Γ, VASP relaxed 52 defect structures with PBEsol, and then, with r²SCAN, the best at each charge that the defect held. A relaxation stops, often at its first step in the second functional, once it is predicted to gain under 4 meV more in the first or 8 meV in the second, and that gain is counted. One that runs out of steps may have up to 50 meV left. The size correction (after Kumagai and Oba) uses a static permittivity of 22 to 28 by axis.", "Each charge's spin was chosen at a k-point that splits degenerate levels, and in PBEsol unless another came close there, so a higher one may be the true one. This Mg has no valence electron left to give once the defect's charge is −2, so at 0 the further holes are on the host's atoms. Only the nearest neighbours are listed, so longer bonds may be left out.", "The remaining notes are on the crystal's structure and ground state.", "The gap in r²SCAN is typically 20 to 30% too narrow, by our tests."], "values": {"host_band_gap_eV": 6.44, "stable_charges": [2, 1, 0, -2], "transition_levels": [{"charges": "+2/+1", "above_valence_band_eV": 0.53, "below_conduction_band_eV": 5.92}, {"charges": "+1/0", "above_valence_band_eV": 1.75, "below_conduction_band_eV": 4.69}, {"charges": "0/-2", "above_valence_band_eV": 2.09, "below_conduction_band_eV": 4.35}]}, "structure": {"cell": {"a": 5.287, "b": 5.073, "c": 5.098}, "sites": [["Zr", "4a", 0.0306, 0.2336, 0], ["O", "4a", 0.1342, 0.4323, 0.3582], ["O", "4a", 0.2294, 0.9637, 0.7512]], "relaxed_in": "r²SCAN", "starting_structure": "a calculated one from the Materials Project"}, "ground_state": {"method": "r²SCAN", "program": "our DFT code", "energy_above_hull_meV_per_atom": 17, "magnetic_order": "none"}, "notes_on_the_results": {"notes": ["VASP then relaxed the perfect cell and five of the defect's structures in DD-RSH-CAM, on the same lattice. The perfect cell's atoms moved by up to 0.06 Å, which gained 0.17 eV, and the defect's structures were given the same moves beforehand. The valence-band top is the perfect cell's highest level, moved by r²SCAN's step from its k-point to the true top. The gap of 6.44 eV is DD-RSH-CAM's by our DFT code on r²SCAN's structure, plus the 0.04 eV by which relaxing widened it at the cell's k-point. DD-RSH-CAM's share of exact exchange falls from 100% at short range to 20% at long range, which is the inverse of the crystal's electronic permittivity, and is half way between at 0.3 Å. Where a band edge is made of d levels whose shell isn't full, DD-RSH-CAM's gap can be far too wide: by 1 to 3 eV in the monoxides from MnO to NiO (Liu et al., 2020, J. Phys.: Condens. Matter 32, 015502). In our tests it is 0.7 eV too wide in TiO₂, whose shell is empty, and in LiCoO₂, whose cobalt has no moment, it is 6.5 eV where HSE06 gives 4.2.", "With r²SCAN, VASP also relaxed the states that are stable or nearly so in a larger supercell, of 192 atoms whose images lie 14.4 Å apart, and corrected them likewise. That changed their energies by +0.03 eV at +2, −0.12 eV at +1, −0.02 eV at 0, +0.02 eV at −1 and +0.02 eV at −2. DD-RSH-CAM wasn't run in that cell, and its energies at those charges are given the same changes.", "As the Fermi level rises through the gap, the defect's charge goes from +2 to +1, then 0, then −2. (+2/+1) lies 0.53 eV above the valence-band top and 5.92 eV below the conduction-band bottom. (+1/0) lies 1.75 eV above the valence-band top and 4.69 eV below the conduction-band bottom. (0/−2) lies 2.09 eV above the valence-band top and 4.35 eV below the conduction-band bottom. It takes more than one electron at once (negative U), and there the charge −1 lies 0.14 eV higher.", "Counting from the valence-band top, the study from r²SCAN's energies, in HSE06's gap of 5.5 eV, has (0/−2) at 1.29 eV. That puts (0/−2) 4.21 eV below HSE06's conduction-band bottom.", "At a charge of −2, it has 6 O at 2.07 to 2.28 Å, where Zr had 7 O at 2.04 to 2.32 Å (of which 1 O is now 2.59 Å away). At a charge of 0, it has 7 O at 1.97 to 2.49 Å, where Zr had 7 O at 2.04 to 2.32 Å, and lies 0.3 Å off the site, and one O atom has moved 1.0 Å off its site, and two O have formed a bond of 1.47 Å. At a charge of +1, with one unpaired electron and 80% of the atoms' spin on one O, it has 7 O at 1.97 to 2.36 Å, where Zr had 7 O at 2.04 to 2.32 Å, and lies 0.3 Å off the site, and one O atom has moved 1.0 Å off its site, and two O have formed a bond of 1.46 Å. At a charge of +2, with two unpaired electrons and 76% of the atoms' spin on two O, it has 6 O at 1.96 to 2.36 Å, where Zr had 7 O at 2.04 to 2.32 Å (of which 1 O is now 2.59 Å away), and lies 0.3 Å off the site, and one O atom has moved 1.3 Å off its site, and two O have formed a bond of 1.44 Å.", "The defect's own relaxation in DD-RSH-CAM gained 0.51 eV at +2, 0.93 eV at +1, 0.08 eV at 0, 0.10 eV at −1 and 0.03 eV at −2.", "The following capture's numbers are only for information, and aren't settled, since one of its two states isn't counted as stable. At a charge of 0 the defect can capture an electron from the conduction-band bottom, which frees 4.21 eV. The atoms then move, by 5.2 amu^½ Å in mass-weighted distance, and give 4.08 eV to phonons, so the emission peaks at 0.13 eV. Of that relaxation, 0.27 eV is the correction for the cell's size, mostly for the ions' polarisation beyond it. The motion and its forces are only those within the cell. By the forces that set off that motion, the phonons' mean energy is 37 meV, and so the Huang–Rhys factor is 110. That makes the band 0.92 eV wide at half its height in the cold, and 1.17 eV at 300 K. The two states' parabolas cross 0.00 eV up, which is the classical barrier to capture without light. Any error in DD-RSH-CAM's gap passes into these energies. This capture is at the level (0/−1), 2.24 eV above the valence-band top and 4.21 eV below the conduction-band bottom. That isn't among the levels above, since the state at a charge of −1 misses being stable by 0.14 eV where it comes nearest. In that state, with one unpaired electron and 80% of the atoms' spin on one O, it has 6 O at 2.10 to 2.19 Å, where Zr had 7 O at 2.04 to 2.32 Å (of which 1 O is now 2.62 Å away).", "The study in r²SCAN doesn't count a charge of +2 or +1, since a carrier is too loosely held there. By that study one hole traps itself in the perfect crystal, and gains 0.52 eV. So the last hole may belong or pass to the host, and those charges may not be stable.", "The functionals r²SCAN, HSE06 and DD-RSH-CAM agree that this defect can turn negative (an acceptor level), but not on whether it can also turn positive (a donor level): in r²SCAN it is stable at a charge of 0 and −2; in HSE06 at +1, 0 and −2; in DD-RSH-CAM at +2, +1, 0 and −2. A level counts here however deep it is, and needn't dope the crystal. In r²SCAN a state at a disputed charge isn't counted, so that difference may not be real. Further charges may be stable in r²SCAN. Of the levels that can be compared, (+1/0) differs most: HSE06 and DD-RSH-CAM put it 12% and 27% of the way up their gaps, and differ by 15% of the gap. These results aren't independent: each hybrid starts from r²SCAN's structures and spins and tries no other charge, and r²SCAN takes HSE06's band edges.", "Across a series of dopants on Zr's site in this crystal, r²SCAN, HSE06 and DD-RSH-CAM agree on the trend of the levels that all three give as values. Among 12 dopants, 24 pairs of those levels have the same charges and lie at least 5% of the gap apart in some functional, and all three put 24 of these pairs in the same order. That leaves out any level that one of them doesn't settle, on which they may agree less. On whether a dopant can turn positive, negative, both or neither anywhere in the gap, they agree for 9 of the 10 whose stable charges all three give.", "The remaining notes are on the crystal's structure and ground state.", "The crystal lies 17 meV per atom above another structure of this formula, a measured one (COD 2300296) in space group P2_1/c."]}, "run_times": {"this_property": ["Our DFT code, r²SCAN DFPT permittivity and Born charges with their ground state (12 atoms, 72 k-points, further k-points of its own for the field's response): 13 s on 16 vCPUs (Intel Xeon).", "Our DFT code, RPA@r²SCAN dielectric matrix at one q-point with its ground state (12 atoms, 4 k-points, 1,227 empty bands, 150 eV screening cutoff): 19 s on 16 vCPUs (AMD EPYC).", "Our DFT code, DD-RSH-CAM single point (12 atoms, 36 k-points): 30 s on 16 vCPUs (Intel Xeon).", "Our DFT code, DD-RSH-CAM's screened stand-in single point with band energies (12 atoms, 36 k-points, bands at 8 k-points): 47 s on 16 vCPUs (Intel Xeon).", "Our DFT code, r²SCAN single point (12 atoms, 72 k-points): 4 s on 4 vCPUs (AMD EPYC).", "Our DFT code, HSE06 single point with band energies (12 atoms, 36 k-points, bands at 8 k-points): 55 s on 16 vCPUs (Intel Xeon).", "Our DFT code, r²SCAN single point with band energies (12 atoms, 128 k-points, bands at 4 k-points): 6 s on 4 vCPUs (AMD EPYC).", "Our DFT code, r²SCAN DFPT Γ-point phonons, permittivity and Born charges with their ground state (12 atoms, 72 k-points, further k-points of its own for the field's response): 13 s on 16 vCPUs (AMD EPYC).", "pydefect, finite-size charge corrections, 46 runs: 2 to 4 s each on 4 vCPUs (AMD EPYC), summing to 2.3 min.", "Its runs, timed or not, include those on the perfect crystal, and the semilocal search for the defect's structures."]}}